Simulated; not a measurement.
{"property": "core-level binding energies and their shifts (XPS)", "surface": "dried amorphous SiO₂, with strained, exposed Si and 1.4 free OH per nm²", "species": "Si(OEt)4 (tetraethoxysilane), adsorbed whole. 1 of its O is bonded to 1 Si of the surface. It accepts 1 hydrogen bond.", "structure_from": "r²SCAN+rVV10 in our DFT code relaxed it, after a search with a learned potential. It's the lowest structure found in which the adsorbate stays whole, but the search also met a lower product of a reaction.", "series": ["Core levels after adsorption of the compounds SiX4 on dried amorphous SiO₂, with strained, exposed Si and 1.4 free OH per nm², changing the ligands", "Core levels after adsorption of Si(OEt)4 on amorphous SiO₂, changing how the surface is ended"], "slab": "The slab was cut from a glass that the learned potential PET-MAD-S 1.6 quenched from the melt, and that r²SCAN+rVV10 relaxed to zero stress. Its lower part is held, and the cut bonds there are capped with H or OH. That potential chose which silanols to condense, and annealed the top, and r²SCAN+rVV10 then chose among several forms. Here its cell has 62 O, 30 Si, 28 H and 8 C in all, on 1.45 nm², which makes 0.69 of the added species per nm². This is one patch of 1.5 nm² of one glass, whose sites differ from each other and from other patches'. It has strained small rings, and hollows about 5 Å deep. Its two silanols are a vicinal pair, with no hydrogen bond. One top Si is strongly flattened, and may be unusually reactive. The clean face is metastable, as a rearranged form of a slab of 95 atoms lies about 2.4 eV lower in r²SCAN+rVV10.", "definition": "A binding energy is the energy that takes one electron out of that atom's core shell, with the other electrons relaxed and the nuclei held, as in the main line of an X-ray photoelectron spectrum (XPS). It counts from the clean face's vacuum level, with the substrate's own lines held where they are on the clean face, as spectra are aligned in practice. A measured spectrum counts from the sample's Fermi level, and so lies several eV lower, so it's the distances between the lines here, the substrate's included, that compare with one. A shift is this line less the other, so that a positive one is a higher binding energy. Its initial-state part is the change in the depth of the shell's Kohn–Sham level without a hole, and its final-state part is the rest, which is negative where the hole is better screened. Satellites, multiplets and vibrations are left out.", "method": "Plane-wave PAW DFT in VASP 6.6.1, in r²SCAN, HSE06 and PBEsol, all on that one structure, with a cutoff of 450 eV, real-space projectors, Gaussian smearing of 0.05 eV, the Γ point, and the Coulomb kernel cut off across the vacuum. The PAW files are O, Si_GW, H and C. Each energy is the difference of two self-consistent total energies, with and without the hole (ΔSCF). The hole is spherical and has no spin, and the rest of the core is frozen. The runs have no spin. The electron leaves the slab. Our own classical correction turns the thin slab, with a hole in every cell, into a thick solid with one hole. It treats the hole as a charge in a layered dielectric (after Komsa and Pasquarello, Phys. Rev. Lett. 110, 095505, 2013), whose permittivity is the slab's own answer to a field in r²SCAN. With a hole the bands' fillings are held, with few or no empty bands, so VASP's warnings of too few bands and of their order are expected. The energy is minimised until a step gains under 3 meV, or for at most 16 steps (twice, if those still gain over 30), in PBEsol from the ground state's orbitals, and then in each other functional from the last one's. That aims at the state which grows out of the ground state, though where the hole pulls an empty level down, electrons can drift into it. Charges are Bader's, from critic2, and count the hole's own. They're only a rough guide to a shift, since a hole makes its atom's basin swell, and the border between two atoms of one element moves easily. So a species' gain of Bader electrons overstates what the hole draws from the slab, most of all where its atom is bonded to the surface. A bond here is a distance within about 0.4 Å of the sum of two covalent radii.", "scale": "The calculation gives only differences, so each functional is made to match one measured line of each element, which no shift depends on: Si 2p3/2 at 107.1 eV in SiH4 gas (our estimate from the 107.3 eV that Ozaki et al., 2016 give for Si 2p, which we take for the doublet's centre); O 1s at 539.9 eV in H2O gas (as given by Ozaki et al., 2016); C 1s at 290.84 eV in CH4 gas (as given by Wang and Chong, 2025).", "known_errors": "Our lab check was on OH, water and small molecules on oxides, half of them on TiO₂. r²SCAN missed 14 measured shifts between two lines of one element in one sample by 0.30 eV on average, or 11% of their mean size (HSE06 by 0.31 eV and PBEsol by 0.29 eV), and by 1.1 at most, and had the right sign in 14 of the 14 of 0.2 eV or more. It missed 4 distances between lines of unlike elements by 0.34 eV on average, or 0.16% (HSE06 by 0.26 eV and PBEsol by 0.53 eV), and by 0.5 at most. That met our own marks. It had no case like this one, with such a species on this sort of substrate, so these values' errors may be larger. On the molecules by which we chose the PAW files, r²SCAN's shifts differed on average from those of all-electron PySCF, whose whole core relaxes, by 0.18 eV for Si (7%; 6 molecules; 0.11 eV in the final-state part alone), 0.03 eV for O (2%; 8 molecules; 0.05 eV in the final-state part alone) and 0.05 eV for C (1%; 10 molecules; 0.03 eV in the final-state part alone). In tests on a few insulators and semiconductors, a line moved by 0.03 eV on average and 0.16 at most with the holes twice as far apart, at the same coverage (21 holes, in PBEsol); by 0.03 eV on average and 0.10 at most with a thicker slab (9 holes, in PBEsol); by 0.01 eV on average and 0.08 at most with a finer k-mesh (15 holes, in PBEsol); by 0.03 eV on average and 0.13 at most with a cutoff of 600 eV and exact projectors (9 holes, in r²SCAN). Between our thin slabs of one compound, the distance of the substrate's own lines from each other varies by up to about 0.4 eV (0.7 in SrTiO₃). No shift of a surface species from a free molecule was checked against measurements, and such a one also has the error of the face's vacuum level. The lines are for this coverage, and include the field of the species in the other cells. In three PBEsol tests outside metals, a quarter of the coverage moved a line by 0.14 to 0.37 eV, or 14 to 27% of the species' change to the vacuum level. A line also depends on its structure: bonds 0.02 Å shorter moved one molecule's Hf 4f by 0.22 eV.", "substrate": {"about": "Its own lines are of a hole on one atom near the clean slab's middle, which is only 5 Å under its outermost atoms, moved by their initial-state shifts to the mean of that element's atoms there.", "binding_energy_eV": {"Si 2p3/2": {"r²SCAN": 108.81, "HSE06": 108.85, "PBEsol": 108.57}, "O 1s": {"r²SCAN": 538.17, "HSE06": 538.16, "PBEsol": 538.18}}, "standard_deviation_of_those_atoms'_levels_in_r²SCAN_eV": {"Si": 0.18, "O": 0.16}, "electronic_permittivity_in_the_slab's_middle_in_r²SCAN": 2.3, "change_of_the_vacuum_level_from_the_clean_face's_in_r²SCAN_eV": -1.15}, "lines": [{"line": "Si 2p3/2", "atom": "Si1", "which_is": "Si in Si(OEt)4, bonded to 4 O", "atoms_like_it_with_itself": 1, "bond_lengths_ang": {"O": [1.6, 1.61, 1.61, 1.71]}, "height_over_the_clean_face's_outermost_heavy_atom_ang": 1.2, "binding_energy_eV": {"r²SCAN": 109.01, "HSE06": 109.08, "PBEsol": 108.79}, "shifts": [{"from": "the substrate's own line", "eV": {"r²SCAN": 0.2, "HSE06": 0.22, "PBEsol": 0.22}, "initial-state_part_in_r²SCAN_eV": 0.21, "final-state_part_in_r²SCAN_eV": -0.01}, {"from": "free Si(OEt)4's Si bonded to 4 O", "eV": {"r²SCAN": 1.5, "HSE06": 1.53, "PBEsol": 1.43}, "initial-state_part_in_r²SCAN_eV": 2.17, "final-state_part_in_r²SCAN_eV": -0.67}], "in_r²SCAN": {"bader_charge_without_and_with_the_hole_e": [3.19, 3.4], "species'_gain_of_bader_electrons_with_the_hole": 0.09, "correction_for_the_hole's_images_already_included_eV": 2.46}}, {"line": "O 1s", "atom": "O2", "which_is": "O in Si(OEt)4, bonded to C and Si, and to Si of the surface", "atoms_like_it_with_itself": 1, "bond_lengths_ang": {"C": [1.51], "Si": [1.71], "surface Si": [1.83]}, "height_over_the_clean_face's_outermost_heavy_atom_ang": 0.2, "binding_energy_eV": {"r²SCAN": 539.84, "HSE06": 539.86, "PBEsol": 539.87}, "shifts": [{"from": "the substrate's own line", "eV": {"r²SCAN": 1.68, "HSE06": 1.7, "PBEsol": 1.69}, "initial-state_part_in_r²SCAN_eV": 2.05, "final-state_part_in_r²SCAN_eV": -0.37}, {"from": "free Si(OEt)4's O bonded to C and Si", "eV": {"r²SCAN": 2.28, "HSE06": 2.32, "PBEsol": 2.2}, "initial-state_part_in_r²SCAN_eV": 3.27, "final-state_part_in_r²SCAN_eV": -0.99}], "in_r²SCAN": {"bader_charge_without_and_with_the_hole_e": [-1.43, -0.84], "species'_gain_of_bader_electrons_with_the_hole": 0.12, "correction_for_the_hole's_images_already_included_eV": 2.39}}, {"line": "C 1s", "atom": "C3", "which_is": "C in Si(OEt)4, bonded to 2 H, O and C", "atoms_like_it_with_itself": 4, "bond_lengths_ang": {"H": [1.09, 1.09], "O": [1.46], "C": [1.51]}, "height_over_the_clean_face's_outermost_heavy_atom_ang": -0.7, "binding_energy_eV": {"r²SCAN": 292.39, "HSE06": 292.45, "PBEsol": 292.3}, "shifts": [{"from": "free Si(OEt)4's C bonded to 2 H, O and C", "eV": {"r²SCAN": 0.39, "HSE06": 0.41, "PBEsol": 0.31}, "initial-state_part_in_r²SCAN_eV": 1.29, "final-state_part_in_r²SCAN_eV": -0.9}], "in_r²SCAN": {"bader_charge_without_and_with_the_hole_e": [0.49, -0.58], "species'_gain_of_bader_electrons_with_the_hole": 0.07, "range_of_the_like_atoms'_initial-state_shifts_from_this_one_eV": [-0.02, 0.41], "correction_for_the_hole's_images_already_included_eV": 2.32}}, {"line": "O 1s", "atom": "O4", "which_is": "O in Si(OEt)4, bonded to C and Si", "atoms_like_it_with_itself": 3, "bond_lengths_ang": {"C": [1.44], "Si": [1.61]}, "height_over_the_clean_face's_outermost_heavy_atom_ang": 2.0, "binding_energy_eV": {"r²SCAN": 538.71, "HSE06": 538.71, "PBEsol": 538.77}, "shifts": [{"from": "the substrate's own line", "eV": {"r²SCAN": 0.54, "HSE06": 0.55, "PBEsol": 0.59}, "initial-state_part_in_r²SCAN_eV": 0.5, "final-state_part_in_r²SCAN_eV": 0.04}, {"from": "free Si(OEt)4's O bonded to C and Si", "eV": {"r²SCAN": 1.15, "HSE06": 1.17, "PBEsol": 1.11}, "initial-state_part_in_r²SCAN_eV": 1.71, "final-state_part_in_r²SCAN_eV": -0.56}], "in_r²SCAN": {"bader_charge_without_and_with_the_hole_e": [-1.39, -0.78], "species'_gain_of_bader_electrons_with_the_hole": 0.07, "range_of_the_like_atoms'_initial-state_shifts_from_this_one_eV": [-0.06, 0.17], "correction_for_the_hole's_images_already_included_eV": 2.54}}, {"line": "C 1s", "atom": "C5", "which_is": "C in Si(OEt)4, bonded to 3 H and C", "atoms_like_it_with_itself": 4, "bond_lengths_ang": {"H": [1.09, 1.09, 1.09], "C": [1.51]}, "height_over_the_clean_face's_outermost_heavy_atom_ang": 2.3, "binding_energy_eV": {"r²SCAN": 290.99, "HSE06": 291.02, "PBEsol": 290.95}, "shifts": [{"from": "free Si(OEt)4's C bonded to 3 H and C", "eV": {"r²SCAN": 0.56, "HSE06": 0.57, "PBEsol": 0.5}, "initial-state_part_in_r²SCAN_eV": 1.14, "final-state_part_in_r²SCAN_eV": -0.58}], "in_r²SCAN": {"bader_charge_without_and_with_the_hole_e": [0.07, -1.09], "species'_gain_of_bader_electrons_with_the_hole": 0.05, "range_of_the_like_atoms'_initial-state_shifts_from_this_one_eV": [-0.15, 0.33], "correction_for_the_hole's_images_already_included_eV": 2.55}}, {"line": "Si 2p3/2", "atom": "Si6", "which_is": "surface Si bonded to 4 O, and to O of the species", "atoms_like_it_with_itself": 1, "bond_lengths_ang": {"O": [1.69, 1.73, 1.73, 1.73], "species O": [1.83]}, "height_over_the_clean_face's_outermost_heavy_atom_ang": -1.5, "binding_energy_eV": {"r²SCAN": 109.44, "HSE06": 109.52, "PBEsol": 109.16}, "shifts": [{"from": "the substrate's own line", "eV": {"r²SCAN": 0.63, "HSE06": 0.67, "PBEsol": 0.59}, "initial-state_part_in_r²SCAN_eV": 0.93, "final-state_part_in_r²SCAN_eV": -0.3}], "in_r²SCAN": {"bader_charge_without_and_with_the_hole_e": [3.23, 3.36], "correction_for_the_hole's_images_already_included_eV": 2.25}}], "agreement_of_the_functionals": {"shifts_whose_sign_they_agree_on": 9, "shifts_whose_sign_they_disagree_on": 0, "their_mean_span": "0.07 eV, or 7% of the shifts' mean size"}, "clean_face's_top_atoms'_binding_energies_in_r²SCAN_eV": ["O bonded to H and Si, 0.3 Å deep: 538.64", "Si bonded to 4 O, 1.1 Å deep: 109.34", "O bonded to 2 Si, 1.6 Å deep: 537.91"], "structure": {"about": "In Å, with z along the outward normal. The atoms with lines are numbered, and the rest of the species and the slab's nearest atoms follow.", "cell_ang": [[12.048, 0.0, 0.0], [-0.184, 12.041, 0.0], [0.0, 0.0, 24.0]], "atoms": ["Si1 0.00 0.00 0.00", "O2 -0.81 -1.14 -0.98", "C3 1.83 0.76 -1.84", "O4 1.01 -0.98 0.78", "C5 -3.17 1.68 1.17", "Si6 -1.51 -0.88 -2.65", "C 2.93 -1.56 2.09", "C 1.81 -0.58 1.91", "H 3.57 -1.59 1.20", "H 2.53 -2.57 2.26", "H 3.54 -1.28 2.94", "H 2.20 0.43 1.73", "H 1.16 -0.54 2.79", "C -1.71 1.95 0.88", "O -0.96 0.73 1.05", "H -3.75 2.60 1.04", "H -3.57 0.93 0.48", "H -3.30 1.32 2.19", "H -1.58 2.33 -0.14", "H -1.30 2.68 1.58", "C 3.17 1.03 -1.21", "O 0.74 1.09 -0.94", "H 3.24 2.07 -0.88", "H 3.35 0.37 -0.36", "H 3.96 0.85 -1.94", "H 1.67 1.38 -2.72", "H 1.73 -0.29 -2.16", "C -2.01 -2.46 0.72", "C -1.04 -2.52 -0.42", "H -2.96 -2.02 0.40", "H -2.20 -3.48 1.06", "H -1.62 -1.88 1.57", "H -0.06 -2.89 -0.13", "H -1.42 -3.10 -1.25", "O -0.54 0.12 -3.61", "O -0.57 -2.24 -3.17", "O -2.22 0.59 -2.06", "O -3.03 -1.70 -2.55", "H 0.85 3.00 -1.03", "O -3.31 2.91 -1.85", "O 0.90 1.72 -5.18", "O 3.24 0.55 -4.81", "O 1.64 -1.54 -4.60", "O 1.21 3.89 -1.13", "Si 2.50 1.92 -5.30", "O 2.90 3.22 -4.37", "O -2.85 -0.41 -5.09", "Si -3.56 1.38 -2.45", "O -4.76 0.23 -2.17", "O -1.14 4.70 -1.94", "Si -0.45 0.84 -5.04", "Si -4.63 -1.33 -2.75", "Si 3.16 -1.09 -4.89", "Si 0.61 -2.72 -4.17", "O 4.14 -1.77 -3.78", "Si -2.70 4.38 -2.33", "O -2.67 -3.03 -4.98", "O 1.17 6.41 -1.71"]}, "run_times": ["the ground state of a slab in VASP, in PBEsol and then r²SCAN and then HSE06, with its answer to a field (128 atoms): 1,185 s on 16 vCPUs (Intel Xeon).", "a core hole of a slab in VASP, in PBEsol and then r²SCAN and then HSE06, 6 runs (128 atoms): 538 to 823 s each on 16 vCPUs (AMD EPYC, Intel Xeon)."]}